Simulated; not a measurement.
{"formula": "YFe3Al9", "space_group": "C2/m", "property": "relaxed structure and formation energy", "method": {"name": "r²SCAN", "program": "dft", "known_error": "On magnetic metals in our tests, it missed measured formation enthalpies by 0.08 eV per atom and volumes by 2% on average. Its competing phases and elements may have used any of our builds. Put on one zero, their energies agreed within 0.13 meV per atom in nine of ten, but about one magnetic run in fifty ended in another state."}, "notes": ["A learned potential took the relaxation's first steps, and DFT finished it. No distortion of lower symmetry was looked for, except any that an order of spins or orbitals brings, so the crystal may be unstable against one.", "The hull is built from a list of measured and predicted phases of these elements, in the same method. Most of those were relaxed by a learned potential and then loosely by DFT, which in a few left the potential's cell as it was.", "In our tests the cohesive energies of 22 transition metals missed by 0.4 eV per atom on average, and a compound carries its elements' errors in proportion.", "The states at the Fermi level are averaged over about 0.1 eV.", "A label such as Fe1 counts that element's sites, in the structure's order.", "The formation energy is relative to hcp Y (ferromagnetic in r²SCAN, unlike the real metal; the moments lower that metal by about 40 meV per Y atom), ferromagnetic bcc Fe and fcc Al.", "Our list of phases has no other structure of this formula, so none was compared.", "The relaxed crystal is itself among the listed phases, one from the Materials Project.", "r²SCAN puts the magnetic metals Cr, Fe and Co too low in energy beside many of their compounds, so one that has been made can seem unstable, most of all where that element is among its competing phases. In our tests, the formation energies of CoSb, Co₂P, Zr₂Co, HfCo₂, FeGe, FeSi and Cr₃Si lay about 0.1 to 0.2 eV per atom above measured ones, but those of Pt's alloys with Cr or Fe (CrPt₃, FePt, FePt₃ and Fe₃Pt) lay about as far below.", "r²SCAN can give a metal moments that are too large, or that the real one lacks, and can choose the wrong order."], "structure": {"cell": {"a": 5.028, "b": 12.497, "c": 6.682, "beta": 111.28}, "sites": [["Y", "2a", 0, 0, 0], ["Fe", "2d", 0, 0.5, 0.5], ["Fe", "4e", 0.25, 0.25, 0], ["Al", "2c", 0, 0, 0.5], ["Al", "8j", 0.0968, 0.3879, 0.2147], ["Al", "8j", 0.1771, 0.1769, 0.3386]], "relaxed_in": "r²SCAN", "before_relaxation": {"source": "a calculated one from the Materials Project", "space_group": "C2/m", "cell": {"a": 5.049, "b": 12.533, "c": 6.695, "beta": 111.48}, "sites": [["Y", "2a", 0, 0, 0], ["Fe", "2d", 0, 0.5, 0.5], ["Fe", "4e", 0.25, 0.25, 0], ["Al", "2c", 0, 0, 0.5], ["Al", "8j", 0.0961, 0.3876, 0.2137], ["Al", "8j", 0.1774, 0.1767, 0.3374]]}}, "values": {"formation_energy_eV_per_atom": -0.344, "energy_above_hull_meV_per_atom": 0, "cohesive_energy_eV_per_atom": 4.22, "band_gap_eV": 0.0, "states_at_fermi_level_per_eV_per_atom": 0.33, "unenhanced_sommerfeld_coefficient_mJ_per_K2_per_mol_of_atoms": 0.77, "density_g_per_cm3": 4.24, "volume_Å3_per_atom": 15.05, "magnetic_order": "ferromagnetic", "kind_of_order_is_decided_in_this_method": true, "net_moment_μB_per_formula_unit": 4.78, "dimensions_of_bonding": 3, "is_polar": false, "nearest_neighbours_Å": {"Fe–Al": 2.5, "Y–Al": 3.06}, "neighbours": {"Y": "14 Al at 3.06 to 3.34 Å and 6 Fe at 3.37 Å", "Fe1": "10 Al (2 at 2.51, 4 at 2.55 and 4 at 2.72 Å) and 2 Y at 3.37 Å [icosahedron]", "Fe2": "8 Al at 2.50 to 2.65 Å, 2 Fe at 2.51 Å and 2 Y at 3.37 Å [icosahedron]", "Al1": "2 Fe at 2.51 Å, 8 Al (4 at 2.63 and 4 at 2.75 Å) and 2 Y at 3.34 Å [icosahedron]", "Al2": "3 Fe (1 at 2.50, 1 at 2.53 and 1 at 2.55 Å), 7 Al at 2.63 to 2.90 Å and 2 Y at 3.15 and 3.20 Å [distorted icosahedron]", "Al3": "3 Fe (1 at 2.59, 1 at 2.65 and 1 at 2.72 Å), 10 Al at 2.66 to 3.26 Å and 1 Y at 3.06 Å"}, "lowest_mixture_of_other_formulas": [{"formula": "YFe2Al10", "space_group": "Cmcm", "share_of_atoms": 0.5, "formation_energy_eV_per_atom": -0.303, "structure_is_from": "the Materials Project"}, {"formula": "YFe4Al8", "space_group": "I4/mmm", "share_of_atoms": 0.5, "formation_energy_eV_per_atom": -0.379, "structure_is_from": "the Materials Project"}], "energy_above_that_mixture_meV_per_atom": -3}, "run_times": {"relaxation_and_ground_state": ["r²SCAN single point (13 atoms, 48 k-points, spin-polarised): 17 s on 4 vCPUs (AMD EPYC).", "r²SCAN single point, 23 runs: from 8 s (13 atoms, 240 k-points, light settings) to 3.5 min (52 atoms, 160 k-points, spin-polarised) on 16 vCPUs (AMD EPYC), summing to 15 min.", "r²SCAN relaxation, 3 runs (spin-polarised): from 20 s (13 atoms, 240 k-points, 5 steps) to 1.9 min (52 atoms, 60 k-points, 4 steps) on 16 vCPUs (AMD EPYC), summing to 3.0 min.", "r²SCAN single point, 4 runs (spin-polarised, light settings): from 31 s (26 atoms, 135 k-points) to 1.8 min (26 atoms, 144 k-points) on 16 vCPUs (AMD EPYC), summing to 4.4 min.", "r²SCAN single point with band energies (13 atoms, 640 k-points, bands at 338 k-points, spin-polarised): 46 s on 16 vCPUs (AMD EPYC).", "Together these used 6.1 vCPU-hours."]}}